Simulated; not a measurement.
{"formula": "K2HfSb2O6", "space_group": "P-3m1", "property": "relaxed structure and formation energy", "method": {"name": "r²SCAN+rVV10", "program": "dft", "known_error": "On layered crystals in our tests, it missed measured formation enthalpies by 0.08 eV per atom and volumes by 1.9% on average. Its competing phases and elements may have used any of our builds. Put on one zero, their energies agreed within 0.13 meV per atom in nine of ten, but about one magnetic run in fifty ended in another state."}, "notes": ["The values with spin–orbit coupling rest on a further run, with no atom moved. All the others leave it out.", "The hull is built from a list of measured and predicted phases of these elements, in the same method. Most of those were relaxed by a learned potential and then loosely by DFT, which in a few left the potential's cell as it was.", "In our tests the cohesive energies of 22 transition metals missed by 0.4 eV per atom on average, and a compound carries its elements' errors in proportion.", "The formation energy is relative to bcc K, hcp Hf, rhombohedral Sb and O₂ molecules.", "Our list of phases has no other structure of this formula, so none was compared.", "The gap in r²SCAN+rVV10 is typically 20 to 30% too narrow, by our tests."], "values": {"formation_energy_eV_per_atom": -2.241, "energy_above_hull_meV_per_atom": 46, "cohesive_energy_eV_per_atom": 5.08, "band_gap_eV": 3.21, "gap_is_direct": false, "least_direct_gap_eV": 3.85, "density_g_per_cm3": 4.84, "volume_Å3_per_atom": 18.59, "magnetic_order": "none", "formation_energy_with_spin_orbit_eV_per_atom": -2.235, "band_gap_with_spin_orbit_eV": 3.2, "least_direct_gap_with_spin_orbit_eV": 3.73, "dimensions_of_bonding": 3, "is_polar": false, "nearest_neighbours_Å": {"Sb–O": 1.93, "Hf–O": 2.07, "K–O": 2.83}, "neighbours": {"K": "9 O (3 at 2.83 and 6 at 2.90 Å)", "Hf": "6 O at 2.07 Å [HfO₆ octahedron]", "Sb": "3 O at 1.93 Å [SbO₃ trigonal pyramid]", "O": "1 Sb at 1.93 Å, 1 Hf at 2.07 Å (Sb–O–Hf 177°) and 3 K (1 at 2.83 and 2 at 2.90 Å)"}, "shortest_distances_of_other_pairs_Å": {"K–Sb": 3.31, "K–Hf": 3.53}, "lowest_mixture_of_other_formulas": [{"formula": "KSbO2", "space_group": "C2/c", "share_of_atoms": 0.727, "formation_energy_eV_per_atom": -1.696, "structure_is_from": "the Materials Project"}, {"formula": "HfO2", "space_group": "P2_1/c", "share_of_atoms": 0.273, "formation_energy_eV_per_atom": -3.864, "structure_is_from": "the Materials Project"}], "energy_above_that_mixture_meV_per_atom": 46}, "structure": {"cell": {"a": 5.805, "c": 7.006}, "sites": [["K", "2d", "1/3", "2/3", 0.1602], ["Hf", "1a", 0, 0, 0], ["Sb", "2d", "1/3", "2/3", 0.6872], ["O", "6i", 0.1697, 0.8303, 0.8317]], "relaxed_in": "r²SCAN+rVV10", "before_relaxation": {"source": "a calculated one from the Alexandria database", "space_group": "C2/m", "cell": {"a": 10.222, "b": 5.897, "c": 7.314, "beta": 94.29}, "sites": [["K", "4i", 0.3246, 0, 0.8374], ["Hf", "2a", 0, 0, 0], ["Sb", "4i", 0.3493, 0, 0.2998], ["O", "4i", 0.1776, 0, 0.1607], ["O", "8j", 0.0749, 0.2529, 0.837]]}}, "notes_on_the_results": {"notes": ["DFT reaches this structure both by itself and after a learned potential has taken the relaxation's first steps. No distortion of lower symmetry was looked for, except any that an order of spins or orbitals brings, so the crystal may be unstable against one.", "The crystal's relaxation began in space group C2/m with 11 atoms in the primitive cell, and ended within 0.03 Å of the higher symmetry of space group P-3m1.", "Through its 6 O, Hf shares corners with 6 Sb. Through its 3 O, Sb shares corners with 3 Hf. That count leaves out K.", "The strongest bonds, judged by their lengths, form a three-dimensional network only if contacts that aren't among the listed neighbours are counted too, of which the shortest is K–Sb at 3.69 Å.", "No moments survive from a start with parallel spins.", "The band gap is indirect, from Γ to K. The least direct gap lies at Γ."]}, "run_times": {"relaxation_and_ground_state": ["The learned potential PET-MAD, first guess at the structure, which DFT may not use (11 atoms): 14 s on 4 vCPUs (AMD EPYC).", "r²SCAN+rVV10 single point, 3 runs (11 atoms): from 7 s (36 k-points) to 19 s (48 k-points, spin-polarised) on 4 vCPUs (Intel Xeon), summing to 44 s.", "r²SCAN+rVV10 relaxation, 4 runs (11 atoms): from 7 s (36 k-points, 5 steps) to 14 s (48 k-points, 7 steps) on 16 vCPUs (Intel Xeon), summing to 44 s.", "r²SCAN+rVV10 relaxation (11 atoms, 36 k-points, 2 steps): 14 s on 4 vCPUs (Intel Xeon).", "r²SCAN+rVV10 single point with band energies (11 atoms, 48 k-points, bands at 91 k-points): 10 s on 16 vCPUs (Intel Xeon).", "r²SCAN+rVV10 single point with band energies, 2 runs (11 atoms, 48 k-points): 9 s (bands at 17 k-points) and 14 s (bands at 33 k-points) on 4 vCPUs (Intel Xeon).", "r²SCAN+rVV10+SOC single point with band energies (11 atoms, 36 k-points, bands at 13 k-points): 18 s on 16 vCPUs (Intel Xeon).", "Together these used 26 vCPU-minutes."]}}